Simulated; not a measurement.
{"reaction": "Fe(acnac)3 → Fe(acnac)2 + acnac", "what": "Loss of acnac from tris(4-methylamino-3-penten-2-onato)iron as a radical, in the gas", "ligands": {"acnac": "4-methylamino-3-penten-2-onato"}, "about": "Each species is calculated as one uncharged molecule in vacuum, in its lowest form found, whatever its form in a real solid, liquid or vapour. Molecules are chosen to fill series, and some have never been made.", "series": ["Loss of acnac from M(acnac)3 as a radical, in the gas", "Loss of X from FeX3 as a radical, in the gas"], "method": {"program": "The DFT code, in Gaussian basis sets, with all electrons and scalar relativity (X2C).", "structures": "Shapes, conformers and spins were searched with the learned potential OrbMol-v2. The lowest few of each spin were then relaxed in PBE0-D3(BJ), which also gave the harmonic vibrations. That used x2c-TZVPPall on C and H, and the energies' basis on other atoms.", "energies": "Single points on those structures, each with a search for lower electronic states, in x2c-TZVPPall (quadruple zeta from K on) with added diffuse functions, and with no counterpoise correction. Open shells are unrestricted, and so is a singlet where that lowers it. Each species has the spin that is lowest in ωB97M-V, which is the main method. ωB97M(2) is a double hybrid. Its second-order term can fail badly for a partly filled d shell, above all in the first row.", "thermal_terms": "An ideal gas at 1 bar, of rigid rotors with PBE0-D3(BJ)'s unscaled harmonic vibrations. The entropy of modes under about 100 cm⁻¹ is damped by Grimme's formula. Only one conformer counts, so entropies and free energies of floppy molecules are rough. All the methods share these terms, and the spin–orbit shift.", "charges_and_bond_orders": "Intrinsic charges and spin populations come from the DFT code's own form of intrinsic atomic orbitals, and bond orders are Wiberg–Mayer indices in similar orbitals.", "spin_orbit_coupling": "Only degenerate radicals' first-order lowering is counted, from their PBE0 orbitals, or for a free atom from the DFT code's built-in PBE atom."}, "check_against_measurements": "This reaction counts as unchecked, as the check had too few cases like it. On 30 measured transition metals' bond enthalpies (nearly all to F, Cl or methyl, and none of them to Zr or Hf), ωB97M-V is off by a mean of 18 kJ/mol (4.8%), and passes the marks that were set beforehand.", "check_of_the_search": "Of 139 random reactions that were searched again, with 2.5 times the effort and other random starts, 0 of 263 species and 2 of 32 saddles came out over 4 kJ/mol lower. The largest fall in a barrier was 41 kJ/mol (13%). The reaction enthalpies moved by a mean of 0.1 kJ/mol (0.04%). That leaves out 1 whose repeat hadn't ended.", "doubts": ["Some of these results are doubtful; see the notes after them."], "products_less_reactants": {"enthalpy_at_298_K_kJ_per_mol": {"ωB97M-V": 188.0, "PBE0-D3(BJ)": 145.5, "r²SCAN-D4": 220.0, "ωB97M(2)": 262.0}, "agreement": "The 4 values agree on its sign. They span 116 kJ/mol, or 62% of ωB97M-V's.", "its_parts_kJ_per_mol": {"ωB97M-V electronic energy": 205.6, "spin–orbit shift": 0.0, "PBE0-D3(BJ) zero-point energy": -24.7, "heating to 298 K": 7.1}, "PBE0-D3(BJ)_entropy_at_298_K_J_per_mol_K": 281, "ωB97M-V_Gibbs_energy_at_1_bar_kJ_per_mol": {"298 K": 104, "500 K": 49, "700 K": -5}, "D3(BJ)_dispersion's_part_of_PBE0's_value_kJ_per_mol": 46.6}, "the_broken_bond_in_PBE0-D3(BJ)": {"ligand": "acnac", "binds": "by 2 of its 2 possible donor atoms", "distances_Å": {"Fe–N": 1.988, "Fe–O": 1.902}, "sum_of_those_bonds'_orders": 0.81, "ligand's_intrinsic_charge_e": -0.45, "ligand's_Bader_charge_e": -0.54, "electronic_energy_to_part_the_unrelaxed_fragments_kJ_per_mol": 341, "their_relaxation_afterwards_kJ_per_mol": {"the rest": -118, "the ligand": -60}}, "ceilings_on_the_rate": {"method": "A rough ceiling, as no path was searched: the equilibrium constant, times the rate at which the two products would rejoin if every collision of hard spheres 5 Å across did so, and at most kT/h. A barrier to rejoining, a change of spin or the need to line up makes the real rate lower, perhaps by powers of ten. It's the forward rate alone, in the high-pressure limit, so a small molecule at a reactor's pressure can be far slower, and a surface far faster. The rates aren't checked against measurements, and an error of 10 kJ/mol changes one 8-fold at 300 °C. The methods share their entropies, whose error can be tenfold too, and isn't in the spread.", "200 °C": {"log10_of_the_rate_per_s": {"ωB97M-V": 3.4, "PBE0-D3(BJ)": 8.1, "r²SCAN-D4": -0.1, "ωB97M(2)": -4.8}, "spread_across_methods_in_powers_of_ten": 12.9, "in_ωB97M-V": {"set_by": "the products' parting", "ΔH_kJ_per_mol": 188, "log10_of_the_prefactor_of_exp(−ΔH/RT)_per_s": 24.1}}, "300 °C": {"log10_of_the_rate_per_s": {"ωB97M-V": 6.9, "PBE0-D3(BJ)": 10.8, "r²SCAN-D4": 4.0, "ωB97M(2)": 0.2}, "spread_across_methods_in_powers_of_ten": 10.6, "in_ωB97M-V": {"set_by": "the products' parting", "ΔH_kJ_per_mol": 187, "log10_of_the_prefactor_of_exp(−ΔH/RT)_per_s": 24.0}}, "400 °C": {"log10_of_the_rate_per_s": {"ωB97M-V": 9.4, "PBE0-D3(BJ)": 12.7, "r²SCAN-D4": 6.9, "ωB97M(2)": 3.6}, "spread_across_methods_in_powers_of_ten": 9.0, "in_ωB97M-V": {"set_by": "the products' parting", "ΔH_kJ_per_mol": 186, "log10_of_the_prefactor_of_exp(−ΔH/RT)_per_s": 23.9}}}, "species": [{"species": "Fe(acnac)3", "name": "tris(4-methylamino-3-penten-2-onato)iron", "formula": "C18H30FeN3O3", "spin": "doublet", "⟨S²⟩_in_ωB97M-V": 0.769, "spins_tried": ["doublet", "quartet", "sextet"], "electronic_energies_of_other_low_spins_over_this_one_kJ_per_mol": {"sextet": {"ωB97M-V": 8.5, "PBE0-D3(BJ)": -25.0, "r²SCAN-D4": 24.3, "ωB97M(2)": 76.1}, "quartet": {"ωB97M-V": 45.4, "PBE0-D3(BJ)": 29.2, "r²SCAN-D4": 57.1, "ωB97M(2)": 86.8}}, "starts_relaxed": {"by the learned potential": 102, "by DFT, until clearly higher": 7}, "in_PBE0-D3(BJ)": {"bonds_to_the_centre": [{"ligand": "acnac", "count": 1, "binds": "by 2 of its 2 possible donor atoms", "distances_Å": {"Fe–N": 1.945, "Fe–O": 1.894}, "sum_of_those_bonds'_orders": 0.88, "ligand's_intrinsic_charge_e": -0.42}, {"ligand": "acnac", "count": 1, "binds": "by 2 of its 2 possible donor atoms", "distances_Å": {"Fe–N": 1.988, "Fe–O": 1.902}, "sum_of_those_bonds'_orders": 0.81, "ligand's_intrinsic_charge_e": -0.45}, {"ligand": "acnac", "count": 1, "binds": "by 2 of its 2 possible donor atoms", "distances_Å": {"Fe–N": 1.949, "Fe–O": 1.904}, "sum_of_those_bonds'_orders": 0.86, "ligand's_intrinsic_charge_e": -0.42}], "angles_degrees": {"N–Fe–N": [90, 92, 177], "N–Fe–O": [85, 87, 89, 91, 92, 175], "O–Fe–O": [86, 92, 175]}, "centre's_charge_e": {"intrinsic": 1.28, "Bader": 1.58}, "centre's_intrinsic_spin_population": 0.98, "dipole_moment_D": 2.32, "highest_filled_level_eV": -5.28, "orbital_gap_eV": 4.19, "zero_point_energy_kJ_per_mol": 1220.2, "entropy_at_298_K_J_per_mol_K": 755, "strongest_harmonic_infrared_bands_[cm⁻¹,km/mol]": [[1460, 244], [1535, 183], [1572, 486], [1580, 585], [1657, 520]], "atoms_Å": "Fe 0.000 0.000 0.000; C 4.252 -0.071 -0.482; C 2.871 0.155 0.065; N 1.835 -0.415 -0.492; C 2.041 -1.376 -1.555; C 2.771 0.976 1.210; C 1.646 1.046 2.013; C 1.698 1.765 3.327; O 0.530 0.499 1.749; H 4.276 0.061 -1.565; H 4.958 0.619 -0.026; H 4.593 -1.088 -0.271; H 2.077 -0.884 -2.533; H 2.961 -1.948 -1.425; H 1.205 -2.070 -1.574; H 3.672 1.458 1.560; H 2.674 2.205 3.521; H 1.448 1.070 4.131; H 0.935 2.547 3.329; C -1.492 -4.016 0.539; C -1.126 -2.682 -0.054; N -0.292 -1.889 0.546; C 0.365 -2.309 1.762; C -1.725 -2.376 -1.305; C -1.415 -1.287 -2.087; C -2.021 -1.146 -3.451; O -0.611 -0.346 -1.768; H -1.800 -3.914 1.581; H -2.306 -4.468 -0.022; H -0.644 -4.705 0.514; H 0.414 -3.393 1.864; H 1.383 -1.919 1.771; H -0.142 -1.892 2.637; H -2.429 -3.092 -1.703; H -1.226 -1.077 -4.196; H -2.586 -0.212 -3.497; H -2.677 -1.977 -3.700; C -0.161 4.261 -0.313; C -0.470 2.829 0.024; N 0.189 1.859 -0.553; C 1.069 2.164 -1.658; C -1.522 2.611 0.939; C -2.157 1.393 1.115; C -3.420 1.320 1.920; O -1.779 0.287 0.616; H 0.914 4.444 -0.328; H -0.553 4.522 -1.299; H -0.623 4.927 0.413; H 2.083 2.390 -1.311; H 0.713 3.010 -2.249; H 1.112 1.298 -2.314; H -1.961 3.479 1.409; H -4.210 0.877 1.312; H -3.261 0.659 2.775; H -3.742 2.297 2.276"}}, {"species": "Fe(acnac)2", "name": "bis(4-methylamino-3-penten-2-onato)iron", "formula": "C12H20FeN2O2", "spin": "quintet", "⟨S²⟩_in_ωB97M-V": 6.023, "spins_tried": ["singlet", "triplet", "quintet"], "electronic_energies_of_other_low_spins_over_this_one_kJ_per_mol": {"triplet": {"ωB97M-V": 32.6, "PBE0-D3(BJ)": 57.0, "r²SCAN-D4": 37.0, "ωB97M(2)": 6.3}}, "starts_relaxed": {"by the learned potential": 46, "by DFT, until clearly higher": 4}, "in_PBE0-D3(BJ)": {"bonds_to_the_centre": [{"ligand": "acnac", "count": 2, "binds": "by 2 of its 2 possible donor atoms", "distances_Å": {"Fe–N": 2.015, "Fe–O": 1.933}, "sum_of_those_bonds'_orders": 0.69, "ligand's_intrinsic_charge_e": -0.68}], "angles_degrees": {"N–Fe–N": [113], "N–Fe–O": [93, 116, 117], "O–Fe–O": [127]}, "centre's_charge_e": {"intrinsic": 1.35, "Bader": 1.44}, "centre's_intrinsic_spin_population": 3.71, "dipole_moment_D": 2.91, "highest_filled_level_eV": -5.03, "orbital_gap_eV": 4.38, "zero_point_energy_kJ_per_mol": 804.4, "entropy_at_298_K_J_per_mol_K": 631, "strongest_harmonic_infrared_bands_[cm⁻¹,km/mol]": [[1434, 182], [1460, 213], [1524, 254], [1569, 933], [1633, 367]], "atoms_Å": "Fe 0.000 0.000 0.000; C -3.584 -1.024 2.266; C -2.656 -0.451 1.234; N -1.371 -0.694 1.304; C -0.862 -1.513 2.384; C -3.242 0.343 0.217; C -2.588 0.984 -0.821; C -3.376 1.804 -1.800; O -1.328 0.949 -1.037; H -4.614 -0.739 2.069; H -3.315 -0.676 3.267; H -3.523 -2.115 2.284; H -1.287 -2.522 2.376; H -1.062 -1.073 3.367; H 0.220 -1.609 2.282; H -4.314 0.470 0.266; H -3.211 1.421 -2.809; H -4.443 1.798 -1.583; H -3.012 2.833 -1.784; C 2.927 -2.791 -1.635; C 2.294 -1.655 -0.884; N 0.998 -1.474 -0.945; C 0.192 -2.375 -1.741; C 3.160 -0.821 -0.136; C 2.808 0.290 0.613; C 3.871 1.069 1.329; O 1.618 0.736 0.760; H 2.512 -3.750 -1.315; H 2.733 -2.704 -2.707; H 4.003 -2.812 -1.480; H 0.264 -3.412 -1.394; H -0.854 -2.075 -1.673; H 0.472 -2.356 -2.799; H 4.211 -1.073 -0.163; H 3.644 1.097 2.396; H 4.865 0.648 1.184; H 3.863 2.101 0.973"}}, {"species": "acnac", "name": "the neutral radical of the 4-methylamino-3-penten-2-onato ligand", "formula": "C6H10NO", "smiles": "C[N]C(C)=CC(C)=O", "spin": "doublet", "⟨S²⟩_in_ωB97M-V": 0.788}], "notes_on_the_results": {"doubts": ["Without the double hybrid the functionals' values of the reaction energy still span 75 kJ/mol, and no CCSD(T) decides between them.", "The reaction energy by ωB97M(2) lies 42 kJ/mol outside the range of ωB97M-V, PBE0-D3(BJ) and r²SCAN-D4. Either side may be wrong, as where one determinant describes a species badly.", "The methods disagree on the spin of Fe(acnac)3: the sextet is lower in PBE0-D3(BJ). Every value is for the doublet."]}, "run_times": ["search over shapes, conformers and spins, with the learned potential OrbMol-v2, 3 runs (18 to 55 atoms): 53 to 1,119 s each on 4 vCPUs (Intel Xeon).", "PBE0-D3(BJ) relaxations and vibrations, in the DFT code (55 atoms): 20,119 s on 32 vCPUs (AMD EPYC).", "single points in four functionals, with PBE0's charges and bond orders, in the DFT code, 3 runs (55 atoms): 750 to 1,099 s each on 32 vCPUs (AMD EPYC).", "PBE0-D3(BJ) relaxations and vibrations, in the DFT code (37 atoms): 4,395 s on 16 vCPUs (AMD EPYC).", "single points in four functionals, with PBE0's charges and bond orders, in the DFT code, 2 runs (37 atoms): 668 to 1,007 s each on 16 vCPUs (AMD EPYC, Intel Xeon).", "PBE0-D3(BJ) relaxations and vibrations, in the DFT code (18 atoms): 93 s on 8 vCPUs (AMD EPYC).", "single points in four functionals, with PBE0's charges and bond orders, in the DFT code (18 atoms): 47 s on 8 vCPUs (AMD EPYC).", "PBE0-D3(BJ) single points of the two unrelaxed fragments, in the DFT code (37 atoms): 48 s on 16 vCPUs (Intel Xeon)."]}